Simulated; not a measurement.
{"material": "P4/mmm TiAl(101) on I4/mmm In(101)", "family": "joints between two conductors", "design": {"substrate": "In", "film": "TiAl", "fit": 1}, "method": "One abrupt interface between two stoichiometric slabs in vacuum, at 0 K, with the film strained to the substrate. Indices are on the axes of each space group's standard setting. Each crystal was relaxed beforehand in r²SCAN+rVV10 in VASP. The learned potential PET-MAD ranked its faces and endings, and with D3 chose the arrangement, and but for magnetic metals and some other magnets set the film's thinning and inner displacements and each slab's far face, which DFT holds as they are. r²SCAN+rVV10 in our DFT code (PAW, 480 eV, dipole correction) relaxed up to 6 Å on each side of the interface, and the same atoms of each slab alone, for up to three pairs of endings. The values are those of the pair with the highest work of separation less the cost of its two cuts, which is the potential's less what the bare slabs gain in DFT.", "check_against_measurements": {"summary": "The works were compared with published values for 30 pairs. The 6 pairs of solid elements, whose values rest on estimated surface energies, were 0.27 J/m² off (root mean square), but the 24 of a metal on a carbide, nitride or boride, mostly measured as liquid drops and then raised by 28% (the median by which the solid metals' calculated surface energies exceed their liquids' measured surface tensions), were 1.3 J/m² too high on average, and their differences hardly beat predicting none (1.15 against 1.26 J/m²). The work functions of 41 faces, nearly all of elements, were 0.31 eV off, and 0.11 eV too low on average. Works between other compounds, and the distance, are unchecked. About a fifth of the library was added after this comparison: most of its magnets, ordered alloys and semimetals, every crystal of over 24 atoms, and those with Pr, Nd or a noble gas.", "properties": {"work of separation": {"bar": "missed, with an error in a change of 1.18 J/m², against a bar of 0.45 and 1.44 for predicting no change", "least_change_taken_as_resolved": "1.45 J/m²"}, "contact potential": {"bar": "missed, with an error in a change of 0.41 eV, against a bar of 0.30 and 0.82 for predicting no change", "least_change_taken_as_resolved": "0.45 eV"}}}, "warnings": ["Nothing tests whether the two crystals would react, or whether this interface could be grown. Other faces, endings or oxygen contents can give very different values."], "caution": "Some of these results are doubtful; see the notes after them.", "substrate": {"formula": "In", "space_group": "I4/mmm", "face": "(101)", "cells_in_the_ending": 1, "outer_planes_before_relaxing": "In, In at 2.7 Å", "bare_work_function_eV": 3.96}, "film": {"formula": "TiAl", "space_group": "P4/mmm", "face": "(101)", "cells_in_the_ending": 1, "outer_planes_before_relaxing": "TiAl, TiAl at 2.3 Å", "note": "The lattice lengths are the unstrained crystal's, and the bare levels the strained film's.", "bare_work_function_eV": 4.41}, "fit": "2 cells of TiAl(101) on 3 of In(101), with [1-1-1] along [1-3-1], in 28.6 Å² and 35 atoms; the film is strained by +2.3% and +0.9% in the plane and −0.5% along its normal", "values": {"work_of_separation_J_per_m2": 2.03, "shortest_distance_across_A": 2.75, "contact_potential_eV": 0.45}, "standard_errors": {}, "definitions": {"work_of_separation_J_per_m2": "The energy to part the interface into two relaxed slabs, with the film still strained.", "shortest_distance_across_A": "The shortest distance between an atom of the substrate and one of the film.", "contact_potential_eV": "The film's work function less the substrate's, on the bare faces that join."}, "search": ["the learned potential PET-MAD, with D3's dispersion, relaxed 32 placings, and has a work of separation of 2.15 J/m² for this one", "TiAl ends, before relaxing and in one cell of its face, in TiAl, TiAl at 2.3 Å", "TiAl's (101) is (111) on the fcc-like axes that are often used for it"], "other_endings": [], "bonding": "shortest distance across 2.75 Å (Al–In, the film's atom first); contacts within 1.17 times their covalent radii and 0.7 Å of both atoms' shortest: Al–In 7.0 per nm² at 2.75–2.76 Å, Ti–In 21.0 per nm² at 2.88–3.25 Å", "structure": {"cell_A": [[4.96, 2.882, 0.0], [-4.96, 2.882, 0.0], [0.0, 0.0, 35.84]], "symbols": "In In In In In In In In In In In In In In In Ti Al Ti Al Ti Al Ti Al Ti Al Ti Al Ti Al Ti Al Ti Al Ti Al", "substrate_atoms": 15, "positions_from_the_learned_potential_A": [[-0.0, 3.93, 6.78], [1.65, 2.95, 9.49], [-3.31, 1.97, 12.12], [0.01, 3.91, 14.68], [-1.33, 2.9, 17.38], [1.65, 1.05, 6.78], [-1.65, 2.95, 9.49], [3.31, 1.97, 12.12], [1.64, 1.02, 14.81], [0.2, 5.53, 17.34], [-1.65, 1.05, 6.78], [0.0, 0.06, 9.49], [-0.0, 1.97, 12.12], [-1.64, 1.08, 14.83], [1.94, 2.78, 17.32], [3.82, 3.24, 28.94], [-1.15, 3.22, 29.06], [0.55, 3.28, 26.69], [-1.93, 1.84, 26.71], [-0.24, 1.88, 24.41], [2.24, 3.32, 24.41], [3.92, 3.34, 22.13], [-1.04, 3.35, 22.12], [0.63, 3.41, 19.8], [-1.85, 1.93, 19.92], [1.34, 4.68, 28.94], [1.33, 1.78, 29.06], [3.03, 1.84, 26.69], [0.55, 0.4, 26.71], [-2.72, 3.32, 24.41], [-0.24, 4.76, 24.41], [1.43, 4.79, 22.13], [1.45, 1.93, 22.13], [3.16, 1.95, 19.81], [0.68, 0.56, 19.93]], "relaxed_positions_A": [[0.0, 3.93, 6.78], [1.65, 2.95, 9.49], [-3.31, 1.97, 12.12], [0.02, 3.84, 14.74], [-1.35, 2.8, 17.53], [1.65, 1.05, 6.78], [-1.65, 2.95, 9.49], [3.31, 1.97, 12.12], [1.65, 0.92, 14.9], [0.2, 5.45, 17.49], [-1.65, 1.05, 6.78], [0.0, 0.06, 9.49], [0.0, 1.97, 12.12], [-1.62, 1.01, 14.91], [1.91, 2.69, 17.48], [3.81, 3.2, 29.1], [-1.15, 3.18, 29.22], [0.55, 3.24, 26.85], [-1.93, 1.8, 26.87], [-0.25, 1.84, 24.58], [2.23, 3.28, 24.58], [3.94, 3.34, 22.29], [-1.03, 3.34, 22.27], [0.64, 3.39, 19.96], [-1.84, 1.9, 20.09], [1.33, 4.64, 29.1], [1.33, 1.74, 29.22], [3.03, 1.8, 26.85], [0.55, 0.36, 26.87], [-2.73, 3.28, 24.58], [-0.25, 4.72, 24.58], [1.45, 4.78, 22.28], [1.45, 1.91, 22.28], [3.16, 1.93, 19.97], [0.68, 0.54, 20.08]], "largest_force_eV_per_A": 0.027}, "notes_on_the_results": {"warnings": ["The calculated cell of In differs in shape from its measured one by over 5%, so the fit and the strains may not be the real crystal's."]}, "run_times": ["structure search with the learned potential PET-MAD and D3 (35 atoms): 81 s on 16 vCPUs (AMD EPYC).", "r²SCAN+rVV10 relaxation of a slab in our DFT code, 3 runs (15 to 35 atoms): 36 to 81 s each on 16 vCPUs (AMD EPYC, Intel Xeon).", "r²SCAN+rVV10 single point of a slab in our DFT code, 3 runs (15 to 35 atoms): 15 to 128 s each on 16 vCPUs (AMD EPYC, Intel Xeon)."]}